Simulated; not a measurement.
{"property": "binding energies and charge levels of a defect pair", "host": "4H-SiC", "formula": "SiC", "space_group": "P6_3mc", "defect": "B on a site of C next to an interstitial O", "symbol": "B_C–O_i", "method": "The defects' values and the gaps are calculated by DFT, and not measured. The main ones are the hybrid HSE06's, with r²SCAN's beside them where those were obtained. The program is the DFT code, a plane-wave PAW code, at 420 eV, with one mean-value k-point in each supercell. In every functional the cell is held at r²SCAN's lattice, and the host's sites and the distances between them are r²SCAN's. At each charge r²SCAN relaxed many starts in the small cell (sites, bonds made or broken, spins and random moves), and the best of those in the main cell. HSE06 then relaxed the best few at the charges that might be stable, with further starts where a carrier might settle on one atom. In the main cell the lowest states' energies add r²SCAN's change from that k-point to a 2×2×2 mesh. Charged cells have Kumagai and Oba's correction (Phys. Rev. B 89, 195205), by our own code, with the static permittivity. Band edges are the perfect crystal's in the same functional, a hybrid's from a coarse mesh plus r²SCAN's change to a fine one, and they aren't shifted to the measured gap. As a check of the size, r²SCAN's lowest structures were relaxed again in the large cell. There is no spin–orbit coupling, dispersion term or vibrational energy. Each run's spin is collinear and fixed. Open shells with no net spin were tried only on dangling bonds in a covalent crystal, or where some moments had turned over by themselves. Holes on separate anions were mostly tried only with parallel spins, so their net spin is undecided.", "known_error": "Against 60 measured levels of pairs, most of them in Si and none a deep one in an oxide, this method's HSE06 missed by 0.09 eV on average and by at most 0.42, so close levels or spins may be in the wrong order, and 14 of the 60 came out metastable or at or beyond a band's edge. Against 18 measured binding energies HSE06 missed by 0.21 eV on average and by at most 0.74, nearly always binding too strongly. Other functionals' values weren't checked against measurements. Levels in wide-gap oxides and nitrides are probably less sure, since they move with the share of exact exchange. The large cell moved about 95% of r²SCAN's levels and bindings by 0.09 eV or less, though it tends to move a layered host's further. Searching 61 defects again, with three times the random moves, found a lower state in HSE06 for 5 of them, by 0.2 to 0.5 eV, and at 7 of 183 stable charges.", "definitions": "The two parts are nearest neighbours of their kinds of site, and an interstitial lies beside its partner or on an atom beside it. A binding energy is the separate parts' energy less the pair's, so it's positive where they attract. At a fixed charge the parts share it in the cheapest way that their counted states allow, which may leave a hole (h⁺) or an electron (e⁻) to the crystal. At a given Fermi level each has its own stable charge, and electrons come and go at that level. A neutral defect is the lowest of its neutral state and its charged ones with their carriers given to the crystal, at the band's edge or self-trapped. Each charge has the lowest sites, shape and spin that were found for it, so a level may join states on unlike sites. Levels are thermodynamic. Stable charges, structures and unlabelled values are HSE06's. A level at or just beyond an edge is of a localised state, and may lie inside the real gap, above all where HSE06's is too narrow. Another functional's values are for the same charges, from its own valence band, and may lie outside its own gap. They're left out where no such state was obtained in it, or its lowest isn't counted. A state isn't counted if a carrier has over 30% of its weight spread on the far half of the atoms, so shallow, hydrogen-like levels are missing, and such a donor or acceptor shows as charged across the gap. Nor is one in which the host breaks down at an extreme charge, by joining its anions with more holes than the parts bring or by further atoms leaving their sites, though most that have a milder charge's shape do count, as do most pairs with v_O at +2. Such states weren't searched in full. A state's energy is its cell's less the perfect cell's, with its electrons exchanged at the valence band's top and no reservoir for its atoms. Its nearest atoms are in Å from its middle. An atom's moment is the spin in its share of the cell, which can be a neighbour's dangling bond's. A small v is a vacancy.", "notes_with_values_in_HSE06_unless_they_name_another_method": [], "band_gap_eV": {"HSE06": 3.14, "r2SCAN": 2.6}, "binding_energies": {"at_fixed_charge": [{"reaction": "B_C(+1) + O_i(+1) → B_C–O_i(+2)", "binding_eV": {"HSE06": 3.2, "r2SCAN": 2.97, "r2SCAN_in_the_large_cell": 2.96}}, {"reaction": "B_C(0) + O_i(+1) → B_C–O_i(+1)", "binding_eV": {"HSE06": 3.26, "r2SCAN": 3.06, "r2SCAN_in_the_large_cell": 3.11}}, {"reaction": "B_C(-1) + O_i(0) → B_C–O_i(-1)", "binding_eV": {"HSE06": 0.59, "r2SCAN": 0.62, "r2SCAN_in_the_large_cell": 0.64}}], "by_fermi_level_in_HSE06": [{"fermi_level": "the valence band's top", "reaction": "B_C(+1) + O_i(+1) → B_C–O_i(+2)", "binding_eV": {"HSE06": 3.2}}, {"fermi_level": "mid-gap", "reaction": "B_C(-1) + O_i(0) → B_C–O_i(+1) + 2 e⁻", "binding_eV": {"HSE06": 1.09}}, {"fermi_level": "the conduction band's bottom", "reaction": "B_C(-1) + O_i(-2) → B_C–O_i(-1) + 2 e⁻", "binding_eV": {"HSE06": -0.71}}], "between_neutral_defects_in_HSE06": {"binding_eV": {"HSE06": 1.77}, "with_their_carriers_in_the_crystal": []}}, "stable_charges_in_HSE06": [2, 1, -1], "charge_transition_levels": [{"transition": "(+2/+1)", "above_valence_band_eV": {"HSE06": 0.03, "r2SCAN": -0.19, "r2SCAN_in_the_large_cell": -0.19}, "below_conduction_band_in_HSE06_eV": 3.11}, {"transition": "(+1/-1)", "above_valence_band_eV": {"HSE06": 1.82, "r2SCAN": 1.43, "r2SCAN_in_the_large_cell": 1.44}, "below_conduction_band_in_HSE06_eV": 1.32}], "levels_of_metastable_charges_between": [{"transition": "(+1/0)", "above_valence_band_eV": {"HSE06": 1.87, "r2SCAN": 1.4, "r2SCAN_in_the_large_cell": 1.44}, "below_conduction_band_in_HSE06_eV": 1.27}, {"transition": "(0/-1)", "above_valence_band_eV": {"HSE06": 1.78, "r2SCAN": 1.45, "r2SCAN_in_the_large_cell": 1.44}, "below_conduction_band_in_HSE06_eV": 1.36}], "parts_alone": {"B_C": {"stable_charges_in_HSE06": [1, 0, -1], "charge_transition_levels": [{"transition": "(+1/0)", "above_valence_band_eV": {"HSE06": 0.09, "r2SCAN": -0.1, "r2SCAN_in_the_large_cell": -0.04}, "below_conduction_band_in_HSE06_eV": 3.05}, {"transition": "(0/-1)", "above_valence_band_eV": {"HSE06": 0.6, "r2SCAN": 0.34, "r2SCAN_in_the_large_cell": 0.31}, "below_conduction_band_in_HSE06_eV": 2.54}]}, "O_i": {"stable_charges_in_HSE06": [1, 0, -2], "charge_transition_levels": [{"transition": "(+1/0)", "above_valence_band_eV": {"HSE06": 0.37, "r2SCAN": 0.06, "r2SCAN_in_the_large_cell": 0.1}, "below_conduction_band_in_HSE06_eV": 2.77}, {"transition": "(0/-2)", "above_valence_band_eV": {"HSE06": 2.49, "r2SCAN": 2.01, "r2SCAN_in_the_large_cell": 2.01}, "below_conduction_band_in_HSE06_eV": 0.65}], "levels_of_metastable_charges_between": [{"transition": "(-1/-2)", "above_valence_band_eV": {"HSE06": 1.64, "r2SCAN": 1.19}, "below_conduction_band_in_HSE06_eV": 1.5}]}}, "states": [{"method": "HSE06, with r²SCAN's change to the finer mesh in its energy", "charge": 3, "stable_for_fermi_levels_eV": null, "net_spin_μB": 0, "structure": "One B lies between the sites, with 1 O at 1.40 Å, 1 C at 1.73 Å and 2 Si at 1.96 to 2.29 Å. One O lies 0.57 Å from a 4-fold site of C, with 1 B at 1.40 Å and 2 Si at 1.83 to 1.88 Å. Those two atoms are 1.40 Å apart. Of the host's other atoms, these have drawn together: Si–Si from 3.08 to 2.54 Å, Si–Si from 3.08 to 2.53 Å and Si–C from 3.15 to 2.11 Å. Of the host's other atoms, these have drawn apart: Si–C from 1.89 to 2.49 Å.", "energy_eV": {"HSE06": -469.148}, "of_which_Kumagai_Oba_correction_eV": 1.607}, {"method": "HSE06, with r²SCAN's change to the finer mesh in its energy", "charge": 2, "stable_for_fermi_levels_eV": [0.0, 0.03], "net_spin_μB": 1, "structure": "One O lies 0.82 Å from a 4-fold site of C, with 1 B at 1.32 Å and 2 Si at 1.81 to 1.83 Å. One B lies 0.50 Å from a 4-fold site of C, with 1 O at 1.32 Å and 3 Si at 1.96 to 2.54 Å. Those two atoms are 1.32 Å apart. Its largest moments, in μB, are 0.28 on B and 0.13 on O.", "energy_eV": {"HSE06": -469.51}, "of_which_Kumagai_Oba_correction_eV": 0.766, "nearest_atoms": ["O 0.47 -0.27 -0.37", "B -0.47 0.27 0.37", "Si 1.71 -0.98 0.73", "Si 0.00 0.00 -2.12", "Si -1.93 -0.94 0.88", "Si -0.14 2.13 0.88"], "next_state_found": {"method": "HSE06, with r²SCAN's change to the finer mesh in its energy", "higher_by_eV": {"HSE06": 0.04}, "net_spin_μB": 1, "structure": "One B lies 0.53 Å from a 4-fold site of C, with 1 O at 1.32 Å and 3 Si at 1.96 to 2.54 Å. One O lies 0.80 Å from a 4-fold site of C, with 1 B at 1.32 Å and 2 Si at 1.81 Å. Those two atoms are 1.32 Å apart. Its largest moments, in μB, are 0.29 on B, 0.12 on O and 0.10 on Si."}}, {"method": "HSE06, with r²SCAN's change to the finer mesh in its energy", "charge": 1, "stable_for_fermi_levels_eV": [0.03, 1.82], "net_spin_μB": 0, "structure": "One B lies 0.50 Å from a 4-fold site of C, with 1 O at 1.38 Å and 2 Si at 1.90 Å. One O lies 0.88 Å from a 4-fold site of C, with 1 B at 1.38 Å and 2 Si at 1.75 to 1.76 Å. Those two atoms are 1.38 Å apart.", "energy_eV": {"HSE06": -469.483}, "of_which_Kumagai_Oba_correction_eV": 0.224, "nearest_atoms": ["B -0.01 -0.57 0.39", "O 0.01 0.57 -0.39", "Si 0.00 1.92 0.71", "Si -0.01 -0.01 -2.06", "Si 1.72 -1.19 0.87", "Si -1.74 -1.19 0.87", "C 1.59 0.79 -2.46", "C -1.59 2.59 0.11", "C 1.58 2.60 0.11", "C -1.60 0.79 -2.46"], "next_state_found": {"method": "HSE06, with r²SCAN's change to the finer mesh in its energy", "higher_by_eV": {"HSE06": 0.04}, "net_spin_μB": 0, "structure": "One B lies 0.50 Å from a 4-fold site of C, with 1 O at 1.38 Å and 2 Si at 1.90 to 1.91 Å. One O lies 0.88 Å from a 4-fold site of C, with 1 B at 1.38 Å and 2 Si at 1.75 Å. Those two atoms are 1.38 Å apart."}}, {"method": "HSE06, with r²SCAN's change to the finer mesh in its energy", "charge": 0, "stable_for_fermi_levels_eV": null, "net_spin_μB": 1, "structure": "One O lies 0.97 Å from a 4-fold site of C, with 1 B at 1.40 Å and 2 Si at 1.62 to 1.86 Å. One B lies 0.44 Å from a 4-fold site of C, with 1 O at 1.40 Å and 3 Si at 1.89 to 2.09 Å. Those two atoms are 1.40 Å apart. Its largest moments, in μB, are 0.42 on B, 0.15 on Si and 0.10 on O.", "energy_eV": {"HSE06": -467.614}, "of_which_Kumagai_Oba_correction_eV": 0}, {"method": "HSE06, with r²SCAN's change to the finer mesh in its energy", "charge": -1, "stable_for_fermi_levels_eV": [1.82, 3.14], "net_spin_μB": 0, "structure": "One O lies between the sites, with 1 B at 1.43 Å and 2 Si at 1.58 to 2.09 Å. One B lies 0.39 Å from a 4-fold site of C, with 1 O at 1.43 Å and 3 Si at 1.90 Å. Those two atoms are 1.43 Å apart.", "energy_eV": {"HSE06": -465.837}, "of_which_Kumagai_Oba_correction_eV": 0.115, "nearest_atoms": ["O 0.43 0.25 0.51", "B -0.43 -0.25 -0.51", "Si 1.80 1.03 0.42", "Si -0.12 -0.07 -2.38", "Si -0.22 -2.01 0.17", "Si -1.85 0.81 0.17", "Si -0.02 -0.02 2.54", "C 1.65 0.95 2.29"], "next_state_found": {"method": "HSE06, with r²SCAN's change to the finer mesh in its energy", "higher_by_eV": {"HSE06": 0.12}, "net_spin_μB": 0, "structure": "One B lies 0.36 Å from a 4-fold site of C, with 1 O at 1.43 Å and 3 Si at 1.88 to 1.90 Å. One O lies between the sites, with 1 B at 1.43 Å and 2 Si at 1.58 to 2.04 Å. Those two atoms are 1.43 Å apart."}}, {"method": "HSE06, with r²SCAN's change to the finer mesh in its energy", "charge": -2, "stable_for_fermi_levels_eV": null, "net_spin_μB": 1, "structure": "One O lies between the sites, with 1 B at 1.41 Å and 2 Si at 1.58 to 2.10 Å. One B lies 0.38 Å from a 4-fold site of C, with 1 O at 1.41 Å and 3 Si at 1.88 to 1.90 Å. Those two atoms are 1.41 Å apart. Its largest moments, in μB, are 0.16 on Si.", "energy_eV": {"HSE06": -462.033}, "of_which_Kumagai_Oba_correction_eV": 0.52}, {"method": "HSE06, with r²SCAN's change to the finer mesh in its energy", "charge": -3, "stable_for_fermi_levels_eV": null, "net_spin_μB": 0, "structure": "One O lies between the sites, with 4 Si at 1.78 to 1.79 Å and 6 C at 2.31 to 2.32 Å. One B lies on a 4-fold site of C, with 4 Si at 1.90 to 1.97 Å. Those two atoms are 3.75 Å apart.", "energy_eV": {"HSE06": -459.278}, "of_which_Kumagai_Oba_correction_eV": 1.291}], "search": {"charges_tried": [-5, -4, -3, -2, -1, 0, 1, 2, 3], "r2SCAN_relaxations_in_the_small_cell": 549, "r2SCAN_relaxations_in_the_main_cell": 51, "HSE06_relaxations": 27}, "host_crystal": {"lattice": "relaxed in r²SCAN", "primitive_cell_Å": ["3.0775 0.0000 0.0000", "-1.5388 2.6652 0.0000", "0.0000 0.0000 10.0765"], "atoms_Å": ["Si 0.0000 0.0000 10.0762", "Si 0.0000 0.0000 5.0380", "Si 0.0000 1.7768 2.5194", "Si 1.5388 0.8884 7.5577", "C 0.0000 0.0000 1.8885", "C 0.0000 0.0000 6.9268", "C 0.0000 1.7768 4.4143", "C 1.5388 0.8884 9.4526"], "static_permittivity_in_r2SCAN_xx_yy_zz": [9.7, 9.7, 10.4], "supercells": {"small": {"atoms": 96, "nearest_image_Å": 10.7}, "main": {"atoms": 160, "nearest_image_Å": 12.3, "matrix": [[0, 4, 0], [2, -1, -1], [-5, -2, 0]], "k_point": [0.188, 0.145, 0.25]}, "large": {"atoms": 320, "nearest_image_Å": 15.9}}}, "run_times": ["search of many r²SCAN relaxations, four at a time, in the small cell, 14 runs (96 to 97 atoms): 435 to 1,219 s each on 16 vCPUs (AMD EPYC, Intel Xeon).", "r²SCAN relaxation, in the main cell, 52 runs: 28 to 115 s each on 8 vCPUs (AMD EPYC, Intel Xeon).", "HSE06 band edges, in the primitive cell (8 atoms): 8 s on 32 vCPUs (AMD EPYC).", "r²SCAN band edges, in the primitive cell, 2 runs (8 atoms): 6 to 10 s each on 32 vCPUs (AMD EPYC).", "HSE06 relaxation, in the main cell, 28 runs: 5 to 14 s each on one H100.", "r²SCAN single point, in the main cell on 2×2×2 k-points, 41 runs: 28 to 86 s each on 16 vCPUs (AMD EPYC, Intel Xeon).", "r²SCAN single point, in the main cell, 17 runs: 18 to 49 s each on 8 vCPUs (AMD EPYC).", "r²SCAN relaxation, in the large cell: 31 s on 32 vCPUs (AMD EPYC).", "r²SCAN relaxation, in the large cell, 5 runs: 4 to 7 s each on one H100."]}